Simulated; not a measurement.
{"formula": "Hf9W4Fe", "space_group": "P6_3/mmc", "property": "orbital make-up of the electronic states", "method": {"name": "r²SCAN, with Löwdin's projections of the states", "program": "our DFT code", "known_error": "In our tests on 61 crystals, our DFT code and VASP agreed within 0.05 eV on a centre and 1 point on a share nine times in ten, but another choice of orbitals often changes a share by 10 to 60% of itself, and typically moves a centre by 0.1 eV, or by 0.3 for an early metal's d and 0.7 for a metal's p."}, "notes": ["Our DFT code projects the states on free atoms' orbitals, made orthogonal by Löwdin's method, and our own script averages over energy, so counts and shares are approximate.", "A shell's centre is the mean energy of the middle 80% of its filled states, over all its element's atoms, and its marks are the means around their 10% and 90% points. Its count includes its share of the bonds, so a formally empty shell has one too.", "Energies are from the Fermi level, and states are counted down to −12 eV, or −17 for Hf 5d and W 5d. A shell may have gaps between its marks, so its centre is a mean and needn't be a level. Weight in a distant band can pull a mark far out, and the centre too.", "Densities of states are of both spins, and are converged to about 5%, except beside narrow peaks and in dips. Those at the Fermi level are averaged over about 0.1 eV, so beside a steep edge they take in its tail.", "The rest of the states lies in shells that aren't named, such as most elements' outer s, or in no orbital, as between the atoms. Most metals' empty p shells aren't projected on, so their neighbours' counts and shares take in part of that weight.", "These states are calculated without spin–orbit coupling, which would split Hf 5d and W 5d.", "The remaining notes are on the crystal's structure and ground state.", "r²SCAN puts the magnetic metals Cr, Fe and Co too low in energy beside many of their compounds, so one that has been made can seem unstable, most of all where that element is among its competing phases.", "r²SCAN can give a metal moments that are too large, or that the real one lacks, and can choose the wrong order."], "caution": "The crystal's structure or ground state is in some doubt; see the notes after the results.", "structure": {"cell": {"a": 8.68, "c": 8.441}, "sites": [["Hf", "6h", 0.5406, 0.0812, 0.25], ["Hf", "12k", 0.201, 0.402, 0.0592], ["W", "2a", 0, 0, 0], ["W", "6h", 0.8887, 0.7774, 0.25], ["Fe", "2c", "1/3", "2/3", 0.25]], "relaxed_in": "r²SCAN", "starting_structure": "a calculated one from the Materials Project"}, "values": {"filled_shells": {"Hf 5d": {"electrons_per_atom": 3.0, "centre_eV": -1.66, "lower_mark_eV": -3.8, "upper_mark_eV": -0.3}, "W 5d": {"electrons_per_atom": 5.0, "centre_eV": -2.1, "lower_mark_eV": -4.1, "upper_mark_eV": -0.5}, "Fe 3d": {"electrons_per_atom": 6.9, "centre_eV": -1.86, "lower_mark_eV": -3.0, "upper_mark_eV": -0.6}}, "states_at_the_fermi_level_per_eV_per_atom": 0.93, "mean_states_per_eV_per_atom_in_ranges_from_the_fermi_level": {"−1.5 to 0 eV": 1.24, "−0.3 to 0 eV": 1.06, "0 to 0.3 eV": 0.75, "0 to 1.5 eV": 0.73}, "shares_at_the_fermi_level_percent": {"Hf 5d": 51, "W 5d": 23, "Fe 3d": 8, "the rest": 18}, "states_at_the_fermi_level_per_eV_per_atom_of_its_element": {"Hf 5d": 0.74, "W 5d": 0.75, "Fe 3d": 0.99}}, "ground_state": {"method": "r²SCAN", "program": "our DFT code", "energy_above_hull_meV_per_atom": 45, "magnetic_order": "antiferromagnetic", "kind_of_order_is_decided_in_this_method": false}, "notes_on_the_results": {"notes": ["Within 1.5 eV of the Fermi level the density of states, per eV and atom and averaged over about 0.1 eV, is highest (1.62) at −1.30 eV. It stays above half of that from −2.28 to +0.13 eV, which reaches beyond those 1.5 eV. Within 1.5 eV of the Fermi level it is lowest (0.62) at +0.35 eV.", "The remaining notes are on the crystal's structure and ground state.", "The magnetic order is undecided, since the lowest states are too close to rank with confidence."]}, "run_times": {"this_property": ["Our DFT code, r²SCAN single point with density of states, 2 runs (56 atoms, 5×5×5 k-mesh, 9×9×9 k-mesh for the density of states, spin-polarised): 54 to 68 min each on 32 vCPUs (AMD EPYC)."]}}